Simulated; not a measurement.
{"formula": "NaLiTeSe3", "space_group": "P2_1/m", "property": "refractive index and optical absorption", "method": {"name": "r²SCAN+rVV10 by independent particles, moved to HSE06's gap, without excitons, local fields, phonons or spin–orbit coupling", "program": "dft", "known_error": "In our tests on 54 crystals with direct gaps over 1.2 eV, it missed the refractive index measured below the gap by 3% on average, while Abbe numbers were about a quarter too high, and absorption near the edge was often only half the measured."}, "notes": ["If p, d or f levels of Te form a band edge, spin–orbit coupling mixes them, which can shrink the spread between polarisations.", "The onsets share the error of HSE06's gap. In our tests on 150 semiconductors to which it gave 1 to 4 eV, HSE06 missed the measured gap by 0.3 eV on average, and was up to about 1 eV too narrow in ionic ones.", "Coordinates of k are in the reciprocal axes of the conventional cell.", "The remaining notes are on the crystal's structure and ground state.", "Without spin–orbit coupling, a narrow gap in r²SCAN+rVV10 of a compound of Sb, Te, Hg or Tl can be too wide as well as too narrow."], "caution": "Some of these results are doubtful; see the notes after them.", "structure": {"cell": {"a": 7.313, "b": 4.045, "c": 10.318, "beta": 102.24}, "sites": [["Na", "2e", 0.1353, 0.25, 0.1699], ["Li", "2e", 0.8724, 0.25, 0.4288], ["Te", "2e", 0.3656, 0.25, 0.822], ["Se", "2e", 0.0144, 0.25, 0.6796], ["Se", "2e", 0.5231, 0.25, 0.3301], ["Se", "2e", 0.7377, 0.25, 0.0077]], "relaxed_in": "r²SCAN+rVV10", "starting_structure": "a calculated one from the Alexandria database"}, "values": {"refractive_index_at_long_wavelengths": 3.33, "electronic_permittivity": 11.1, "refractive_index_at_589_nm": 3.97, "refractive_index_at_589_nm_by_polarisation": {"at 34° from c": 3.6, "at 47° from a": 3.95, "along b": 4.41}, "birefringence_at_long_wavelengths": 0.509, "birefringence_at_589_nm": 0.815, "abbe_number": null, "onset_of_direct_absorption_at_1_per_μm_eV": 1.39, "onset_above_band_gap_eV": 0.27, "onset_of_direct_absorption_at_10_per_μm_eV": 1.88, "direct_absorption_at_589_nm_per_μm": 20, "efficiency_of_an_ideal_solar_cell_0.5_μm_thick_by_direct_absorption_percent": 24.9}, "ground_state": {"method": "r²SCAN+rVV10", "program": "dft", "energy_above_hull_meV_per_atom": 39, "magnetic_order": "none"}, "notes_on_the_results": {"notes": ["Every transition is moved up by 0.30 eV, which makes the least direct gap 1.31 eV, as in HSE06. The band gap in HSE06 is 1.12 eV, and without phonons nothing is absorbed between the two.", "The transition across r²SCAN+rVV10's least direct gap, at the zone-boundary point k = (0, 0, 0.5), is allowed: its Kane energy 2|p|²/m is 1.05 eV, as a mean over polarisations.", "Some polarisation reaches 1 per μm at 1.33 eV, and at 1.84 eV all of them do, a spread of 0.51 eV. The first polarisation lies at 6° from c and the last at 31° from a, 66° apart.", "Up to 8 eV, the mean ε₂, smoothed by 0.1 eV, has a peak of 20 at 3.5 eV.", "Light of 589 nm lies above the direct gap, so the index there is the real part of a complex one, which we haven't tested and which can change fast with the wavelength. The mean index doesn't rise from 656 nm to 486, where it is 4.61 and 4.48, so it has no Abbe number.", "Sunlight (AM1.5G) offers 43.7 mA/cm² above the band gap of 1.12 eV, of which a film 500 nm thick on a mirror, with no reflection at its front, absorbs 32.9 by direct transitions. With only the radiative loss of a perfect absorber with that gap, a film's efficiency would be 24.9%.", "Spin–orbit coupling, which is left out, narrows the least direct gap by 0.11 eV, and may move the onsets by as much."]}, "run_times": {"this_property": ["HSE06 single point with band energies (12 atoms, 48 k-points, bands at 7 k-points): 43 s on 16 vCPUs (Intel Xeon).", "r²SCAN+rVV10 single point with independent-particle optics (12 atoms, 120 k-points, 60-point k-mesh for the optics, 131 bands, k·p interpolation between the k-points): 45 s on 16 vCPUs (Intel Xeon).", "r²SCAN+rVV10 single point with independent-particle optics (12 atoms, 120 k-points, 1 k-point for the optics, 19 empty bands): 19 s on 16 vCPUs (Intel Xeon).", "Together these used 29 vCPU-minutes."]}}